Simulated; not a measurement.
{"formula": "SmScO3", "space_group": "Pnma", "property": "the gap in a hybrid made for molecules, with unscreened exchange at long range", "method": {"name": "a long-range corrected hybrid, starting from the crystal as relaxed in r²SCAN", "program": "dft", "settings": {"hybrid": "LC-wPBE"}, "run_in": "LC-ωPBE", "as_run": ["The DFT code calculated the crystal as relaxed in r²SCAN, with no atom moved, in LC-ωPBE, which has no exact exchange at short range and 100% at long range, on PBE."], "in_general": "CAM-B3LYP (Yanai et al., 2004) and LC-ωPBE (Vydrov and Scuseria, 2006) lack a crystal's screening. Spin–orbit coupling and zero-point motion are left out. Allowing for those, in our tests CAM-B3LYP's gaps were 1 to 3 eV too wide in semiconductors and main-group oxides, and LC-ωPBE's 4 to 5, reaching 5 and 7 with partly filled d shells. CAM-B3LYP was within about 1 eV in alkali halides and alkaline-earth fluorides. The DFT code gives the levels and the moments. Our own scripts find the band edges, taking levels between the k-mesh's points from a like hybrid of shorter range.", "caveats": ["The 4f electrons of Sm are held in the core, so these bands lack their levels, some of which may really lie inside a gap.", "Our PAW files hold the 4f electrons of Sm in the core, as those of a trivalent ion, so its 4f moments and levels are left out unless a method treats that shell by name."]}, "notes": ["The DFT code calculated the crystal as relaxed in r²SCAN, with no atom moved, in LC-ωPBE, which has no exact exchange at short range and 100% at long range, on PBE.", "The 4f electrons of Sm are held in the core, so these bands lack their levels, some of which may really lie inside a gap."], "values": {"band_gap_by_LC-ωPBE_in_eV": 11.81}, "structure": {"cell": {"a": 5.774, "b": 7.966, "c": 5.513}, "sites": [["Sm", "4c", 0.0603, 0.25, 0.4825], ["Sc", "4a", 0, 0, 0], ["O", "4c", 0.4542, 0.25, 0.6167], ["O", "8d", 0.1971, 0.5612, 0.6952]], "relaxed_in": "r²SCAN", "starting_structure": "a measured one from the Crystallography Open Database"}, "notes_on_the_results": {"notes": ["Band gap (LC-ωPBE): 11.81 eV, direct, at Γ. r²SCAN's own gap is 4.99 eV, and direct."]}, "run_times": {"this_calculation": ["LC-ωPBE single point (20 atoms, 24 k-points): 43 s on 16 vCPUs (Intel Xeon).", "The DFT code, double-range-separated hybrid single point with band energies (20 atoms, 24 k-points, bands at 4 k-points): 86 s on 16 vCPUs (AMD EPYC).", "Together these used 34 vCPU-minutes."]}}